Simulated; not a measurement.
{"formula": "PbBi2S4", "space_group": "Pnma", "property": "relaxed structure and ground state", "method": {"name": "revPBE+D3", "program": "dft", "in_general": "The crystal is relaxed with density functional theory in a plane-wave PAW code, using revPBE+D3, with spin. That is revPBE, a GGA functional, with the D3(BJ) correction for dispersion forces. DFT starts from a learned potential's guess (PET-MAD or PET-OMat) where that lies near the starting structure, and from the starting structure too where the guess goes far. A few collinear magnetic orders are tried wherever a moment survives, and the relaxation keeps the starting symmetry unless such an order lowers it. All this is at 0 K, for perfectly ordered crystals, without zero-point energy, spin–orbit coupling or a Hubbard U.", "caveats": ["Spin–orbit coupling, which is left out, may narrow or close this gap. In our tests on 266 insulators with bismuth, pooled over methods from PBE and r²SCAN to hybrids and G₀W₀, it took 0.45 eV off the gap in the median, and up to 1.7."]}, "values": {"volume_Å3_per_atom": 24.12, "density_g_per_cm3": 7.41, "formation_energy_eV_per_atom": -0.531, "band_gap_eV": 1.14, "least_direct_gap_eV": 1.2, "magnetic_order": "none"}, "structure": {"cell": {"a": 11.592, "b": 4.05, "c": 14.386}, "sites": [["Pb", "4c", 0.255, 0.25, 0.1519], ["Bi", "4c", 0.0637, 0.25, 0.8912], ["Bi", "4c", 0.1071, 0.25, 0.4035], ["S", "4c", 0.0176, 0.25, 0.2149], ["S", "4c", 0.0538, 0.25, 0.5927], ["S", "4c", 0.2622, 0.25, 0.7997], ["S", "4c", 0.3341, 0.25, 0.5126]], "relaxed_in": "revPBE+D3", "starting_structure": "a measured one from the Crystallography Open Database", "before_relaxation": {"space_group": "Pnma", "cell": {"a": 11.802, "b": 4.076, "c": 14.569}, "sites": [["Pb", "4c", 0.2467, 0.25, 0.1526], ["Bi", "4c", 0.0681, 0.25, 0.8906], ["Bi", "4c", 0.1019, 0.25, 0.4053], ["S", "4c", 0.0174, 0.25, 0.2117], ["S", "4c", 0.0532, 0.25, 0.5931], ["S", "4c", 0.2587, 0.25, 0.7972], ["S", "4c", 0.3356, 0.25, 0.5161]]}}, "measured": ["Measured at an unlisted temperature: a = 11.802 Å, b = 4.076 Å and c = 14.569 Å (Olsen et al., Physics and Chemistry of Minerals, 2007; COD 9010916). The relaxed volume is 3.6% smaller. In the measured cell, the relaxed fractional coordinates put every atom within 0.10 Å of its measured place."], "notes_on_the_results": {"notes": ["Relaxed PbBi₂S₄: space group Pnma, 28 atoms in the primitive cell, 24.12 Å³ per atom, 7.41 g/cm³", "Neighbours: Pb has 7 S at 2.90 to 3.12 Å [1 more S at 3.60 Å]. Bi1 has 6 S at 2.65 to 3.00 Å [BiS₆ octahedron, uneven bonds, angles 87 to 97°]. Bi2 has 7 S at 2.75 to 3.06 Å. S1 has 3 Bi (2 at 2.71 and 1 at 2.90 Å) and 1 Pb at 2.90 Å. S2 has 3 Bi (2 at 2.75 and 1 at 2.79 Å) and 2 Pb at 3.12 Å. S3 has 3 Bi (1 at 2.65 and 2 at 2.94 Å) and 2 Pb at 2.94 Å. S4 has 4 Bi (2 at 2.92, 1 at 3.00 and 1 at 3.06 Å) and 2 Pb at 3.03 Å.", "DFT ends in this structure both from the starting structure and from a learned potential's guess.", "Formation energy: −0.531 eV per atom, from fcc Pb (space group Fm-3m), rhombohedral Bi (space group R-3m) and orthorhombic S₈ (space group Fddd).", "Magnetism: no moments survive from a start with parallel spins.", "Band gap (revPBE+D3): 1.14 eV, indirect, from a point near k = (0.03, 0.23, 0.48) to a point near k = (0.42, 0, 0). The least direct gap is 1.20 eV, at a point near k = (0.39, 0, 0). Spin–orbit coupling, which is left out, may narrow or close this gap. In our tests on 266 insulators with bismuth, pooled over methods from PBE and r²SCAN to hybrids and G₀W₀, it took 0.45 eV off the gap in the median, and up to 1.7. Here k is in the reciprocal axes of the conventional cell."]}, "run_times": {"this_calculation": ["The learned potential PET-MAD, first guess at the structure, which DFT may not use (28 atoms): 10 s on 4 vCPUs (AMD EPYC).", "revPBE+D3 single point, 3 runs (28 atoms): from 75 s (56 k-points) to 85 s (12 k-points, spin-polarised) on 4 vCPUs (Intel Xeon), summing to 4.0 min.", "revPBE+D3 relaxation, 2 runs (28 atoms, 12 k-points): 57 s (6 steps) and 89 s (8 steps) on 4 vCPUs (Intel Xeon).", "revPBE+D3 single point with band energies, 3 runs (28 atoms, 12 k-points): from 9 s (bands at 32 k-points) to 12 s (bands at 46 k-points) on 16 vCPUs (AMD EPYC), summing to 31 s.", "revPBE+D3 single point with band energies (28 atoms, 12 k-points, bands at 15 k-points): 31 s on 4 vCPUs (Intel Xeon).", "s-dftd3, D3 dispersion energies at several volumes (28 atoms): 1 s on 4 vCPUs (AMD EPYC).", "Together these used 37 vCPU-minutes."]}}